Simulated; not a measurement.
{"formula": "YIr", "space_group": "Pm-3m", "property": "relaxed structure and ground state", "method": {"name": "RPBE", "program": "dft", "in_general": "The crystal is relaxed with density functional theory in a plane-wave PAW code, using RPBE, a GGA functional, with spin. DFT starts from a learned potential's guess (PET-MAD or PET-OMat) where that lies near the starting structure, and from the starting structure too where the guess goes far. A few collinear magnetic orders are tried wherever a moment survives, and the relaxation keeps the starting symmetry unless such an order lowers it. All this is at 0 K, for perfectly ordered crystals, without zero-point energy, spin–orbit coupling, a Hubbard U or long-range dispersion forces."}, "values": {"volume_Å3_per_atom": 20.65, "density_g_per_cm3": 11.3, "formation_energy_eV_per_atom": -0.775, "band_gap_eV": 0.0, "magnetic_order": "none"}, "structure": {"cell": {"a": 3.457}, "sites": [["Y", "1a", 0, 0, 0], ["Ir", "1b", 0.5, 0.5, 0.5]], "relaxed_in": "RPBE", "starting_structure": "a measured one from the Crystallography Open Database", "before_relaxation": {"space_group": "Pm-3m", "cell": {"a": 3.4}, "sites": [["Y", "1a", 0, 0, 0], ["Ir", "1b", 0.5, 0.5, 0.5]]}}, "measured": ["Measured at an unlisted temperature: a = 3.400 Å (Zeitschrift für Metallkunde 80, 192, 1989; COD 1523282). The relaxed volume is 5.1% larger."], "notes_on_the_results": {"notes": ["Relaxed YIr: space group Pm-3m, 2 atoms in the primitive cell, 20.65 Å³ per atom, 11.30 g/cm³", "Neighbours: Y has 8 Ir at 2.99 Å and 6 Y at 3.46 Å. Ir has 8 Y at 2.99 Å and 6 Ir at 3.46 Å.", "Formation energy: −0.775 eV per atom, from hcp Y (space group P6_3/mmc) and fcc Ir (space group Fm-3m).", "Magnetism: no moments. No lower state came from starting with parallel spins. The first, coarse run had moments, which died in the relaxation.", "Band gap (RPBE): none, so it is a metal. The density of states at the Fermi level, averaged over about 0.1 eV, is 0.46 per eV per atom."]}, "run_times": {"this_calculation": ["RPBE single point, 4 runs (2 atoms): from 3 s (1,372 k-points, light settings) to 5 s (1,372 k-points, spin-polarised, light settings) on 4 vCPUs (Intel Xeon), summing to 17 s.", "RPBE relaxation, 3 runs (2 atoms): from 7 s (5,324 k-points, 4 steps) to 14 s (2,916 k-points, spin-polarised, 5 steps) on 4 vCPUs (Intel Xeon), summing to 34 s.", "RPBE single point with band energies (2 atoms, 11×11×11 k-mesh, bands at 190 k-points): 4 s on 4 vCPUs (Intel Xeon).", "Together these used 3.7 vCPU-minutes."]}}